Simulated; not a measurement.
{"formula": "VPd6Bi", "space_group": "P4/mmm", "property": "electric field gradients and quadrupole couplings", "method": {"name": "r²SCAN", "program": "our DFT code", "known_error": "In our tests on 74 crystals, none a known magnet or with a U, 83 quadrupole couplings lay typically 10% from the measured ones, but small ones can be far off, and in four salts with nearly degenerate d orbitals Fe's Mössbauer splittings were mostly 1.6 to 3 times too large."}, "notes": ["The gradients are for atoms at rest. Vzz is the tensor's principal value of largest size. A coupling is the size of eQVzz/h, for the isotope's tabulated quadrupole moment Q (Stone, IAEA, INDC(NDS)-0833, 2021, and for Bi arXiv:2503.19488). A site's number counts its element's sites in the structure's order. The gradients are calculated with harder PAW data than usual, which can change the gradients at elements other than Bi by about a tenth.", "Spin–orbit coupling is left out, which can move the gradients at and beside Bi. In our tests it moved some heavy elements' by next to nothing, and Bi's in Bi₂Se₃ by over half.", "The gradients are those of the magnetic state, whose order, uneven filling of the orbitals or slight distortion can give a site a gradient or an asymmetry that the structure's symmetry forbids. Where it makes a site's atoms differ, the largest is given. An NQR line leaves out the hyperfine field of that order, which would split it.", "The remaining notes are on the crystal's structure and ground state.", "r²SCAN can give a metal moments that are too large, or that the real one lacks, and can choose the wrong order."], "caution": "Some of these results are doubtful; see the notes after them.", "values": {"sites": {"V": {"Vzz_1e21_V_per_m2": -1.84, "asymmetry": 0.0, "isotope": "51V", "quadrupole_coupling_size_MHz": 2.32, "highest_NQR_line_MHz": 0.496}, "Pd1": {"Vzz_1e21_V_per_m2": -5.6, "asymmetry": 0.0, "isotope": "105Pd", "quadrupole_coupling_size_MHz": 89.4, "highest_NQR_line_MHz": 26.8}, "Pd2": {"Vzz_1e21_V_per_m2": -9.16, "asymmetry": 0.0, "isotope": "105Pd", "quadrupole_coupling_size_MHz": 146, "highest_NQR_line_MHz": 43.9}, "Pd3": {"Vzz_1e21_V_per_m2": -7.81, "asymmetry": 0.13, "isotope": "105Pd", "quadrupole_coupling_size_MHz": 125, "highest_NQR_line_MHz": 37.3}, "Bi": {"Vzz_1e21_V_per_m2": 4.92, "asymmetry": 0.0, "Vzz_axis": "along c", "isotope": "209Bi", "quadrupole_coupling_size_MHz": 50.2, "highest_NQR_line_MHz": 8.37}}}, "structure": {"cell": {"a": 3.994, "c": 7.984}, "sites": [["V", "1a", 0, 0, 0], ["Pd", "1c", 0.5, 0.5, 0], ["Pd", "1d", 0.5, 0.5, 0.5], ["Pd", "4i", 0, 0.5, 0.2326], ["Bi", "1b", 0, 0, 0.5]], "relaxed_in": "r²SCAN", "starting_structure": "a calculated one from the Alexandria database"}, "ground_state": {"method": "r²SCAN", "program": "our DFT code", "energy_above_hull_meV_per_atom": 9, "magnetic_order": "antiferromagnetic"}, "notes_on_the_results": {"notes": ["By Löwdin's projections, Bi's p orbital along the axis of Vzz holds 1.04 electrons, and the two across it 1.02 each on average. These counts move charge from anions to cations, so they compare only between sites with like neighbours, and to about 0.03 electron. In our tests an imbalance of under 0.2 electron followed the gradient poorly.", "The gradient at Pd1, Pd2 and Pd3 is what is left of large parts that cancel. In our repeats of gradients over 0.3 × 10²¹ V/m² that passed our other checks, our DFT code's and VASP's sizes differed by over a quarter at 3 of 36 sites of Pd and 12 of 55 of Pt.", "At V, Pd1, Pd2 and Pd3, a coarser mesh of k-points may change the gradient by up to a quarter, or by 0.04 × 10²¹ V/m² where it is small."]}, "run_times": {"this_property": ["Our DFT code, r²SCAN single point with electric field gradients, 2 runs (16 atoms, spin-polarised, 800 eV cutoff): 63 s (392 k-points) and 2.0 min (720 k-points) on 16 vCPUs (AMD EPYC).", "Our DFT code, r²SCAN single point (16 atoms, 392 k-points, spin-polarised): 38 s on 16 vCPUs (AMD EPYC).", "Together these used 59 vCPU-minutes."]}}